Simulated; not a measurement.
{"formula": "Ni4CuZn2", "space_group": "Immm", "property": "relaxed structure and formation energy", "method": {"name": "r²SCAN", "program": "dft", "known_error": "On magnetic metals in our tests, it missed measured formation enthalpies by 0.08 eV per atom and volumes by 2% on average. Its competing phases and elements may have used any of our builds. Put on one zero, their energies agreed within 0.13 meV per atom in nine of ten, but about one magnetic run in fifty ended in another state."}, "notes": ["A learned potential took the relaxation's first steps, and DFT finished it. No distortion of lower symmetry was looked for, except any that an order of spins or orbitals brings, so the crystal may be unstable against one.", "The hull is built from a list of measured and predicted phases of these elements, in the same method. Most of those were relaxed by a learned potential and then loosely by DFT, which in a few left the potential's cell as it was.", "In our tests the cohesive energies of 22 transition metals missed by 0.4 eV per atom on average, and a compound carries its elements' errors in proportion.", "The states at the Fermi level are averaged over about 0.1 eV.", "A label such as Ni1 counts that element's sites, in the structure's order.", "The formation energy is relative to ferromagnetic fcc Ni, fcc Cu and hcp Zn.", "Our list of phases has no other structure of this formula, so none was compared.", "r²SCAN can give a metal moments that are too large, or that the real one lacks, and can choose the wrong order."], "caution": "Some of these results are doubtful; see the notes after them.", "values": {"formation_energy_eV_per_atom": -0.03, "energy_above_hull_meV_per_atom": 115, "cohesive_energy_eV_per_atom": 3.67, "band_gap_eV": 0.0, "states_at_fermi_level_per_eV_per_atom": 0.91, "unenhanced_sommerfeld_coefficient_mJ_per_K2_per_mol_of_atoms": 2.14, "density_g_per_cm3": 8.83, "volume_Å3_per_atom": 11.53, "magnetic_order": "ferromagnetic", "kind_of_order_is_decided_in_this_method": false, "net_moment_μB_per_formula_unit": 1.66, "dimensions_of_bonding": 3, "is_polar": false, "nearest_neighbours_Å": {"Ni–Ni": 2.38, "Ni–Cu": 2.4, "Zn–Zn": 2.49}, "neighbours": {"Ni1": "6 Ni (2 at 2.38, 2 at 2.45 and 2 at 2.49 Å), 1 Cu at 2.40 Å and 4 Zn at 2.52 Å", "Ni2": "10 Ni (2 at 2.38, 6 at 2.45 and 2 at 2.49 Å) and 2 Zn at 2.64 Å [anticuboctahedron]", "Cu": "2 Ni at 2.40 Å, 2 Cu at 2.49 Å and 8 Zn at 2.72 Å [cuboctahedron]", "Zn": "3 Zn (2 at 2.49 and 1 at 2.84 Å), 6 Ni (4 at 2.52 and 2 at 2.64 Å) and 4 Cu at 2.72 Å"}, "lowest_mixture_of_other_formulas": [{"formula": "NiZn", "space_group": "P4/mmm", "share_of_atoms": 0.571, "formation_energy_eV_per_atom": -0.254, "structure_is_from": "the Materials Project"}, {"formula": "Ni", "share_of_atoms": 0.286}, {"formula": "Cu", "share_of_atoms": 0.143}], "energy_above_that_mixture_meV_per_atom": 115}, "structure": {"cell": {"a": 2.491, "b": 3.93, "c": 16.49}, "sites": [["Ni", "4i", 0, 0, 0.1454], ["Ni", "4j", 0.5, 0, 0.2731], ["Cu", "2a", 0, 0, 0], ["Zn", "4i", 0, 0, 0.414]], "relaxed_in": "r²SCAN", "before_relaxation": {"source": "a calculated one from the Alexandria database", "space_group": "Immm", "cell": {"a": 2.519, "b": 3.992, "c": 16.715}, "sites": [["Ni", "4i", 0, 0, 0.1452], ["Ni", "4j", 0.5, 0, 0.2729], ["Cu", "2a", 0, 0, 0], ["Zn", "4i", 0, 0, 0.4133]]}}, "notes_on_the_results": {"notes": ["The magnetic order is undecided, since the lowest states are too close to rank with confidence."]}, "run_times": {"relaxation_and_ground_state": ["The learned potential PET-OMat, first guess at the structure, which DFT may not use (7 atoms): 9 s on 4 vCPUs (AMD EPYC).", "r²SCAN single point, 8 runs (7 atoms): from 11 s (120 k-points, spin-polarised) to 69 s (640 k-points, spin-polarised, light settings) on 4 vCPUs (Intel Xeon), summing to 4.3 min.", "r²SCAN single point, 10 runs (spin-polarised): from 11 s (7 atoms, 1,280 k-points) to 38 s (14 atoms, 640 k-points) on 16 vCPUs, summing to 3.9 min.", "r²SCAN relaxation, 2 runs (spin-polarised, 5 steps): 10 s (7 atoms, 512 k-points) and 2.0 min (14 atoms, 640 k-points) on 16 vCPUs.", "r²SCAN single point, 2 runs (7 atoms, 640 k-points, spin-polarised, light settings): 2.1 to 2.5 min each on 4 vCPUs (Intel Xeon).", "r²SCAN single point, 7 runs (14 atoms, spin-polarised, light settings): from 74 s (320 k-points) to 3.8 min (400 k-points) on 16 vCPUs (AMD EPYC), summing to 16 min.", "r²SCAN single point with band energies (7 atoms, 1,280 k-points, bands at 428 k-points, spin-polarised): 37 s on 16 vCPUs (Intel Xeon).", "Together these used 6.6 vCPU-hours."]}}